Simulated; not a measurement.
{"property": "migration barrier of a dopant or an impurity", "host": "Ag", "host_structure": "fcc", "guest": "Au", "defect": "Au on a site of Ag, paired with a vacancy of Ag", "definition": "The highest point of the lowest path that was found on which the guest can travel without end in at least one direction, counted from the defect's lowest form (a form is a relaxed local minimum). As for diffusion in equilibrium, the path needn't pass through that form, though a guest that starts there has to get out of it first. Only paths on which the vacancy stays within 4.2 Å of the guest's site count, so the path has any way that the vacancy needs round the guest as well as their exchange. It leaves out the energy to form the vacancy.", "method": "Plane-wave PAW DFT in our DFT code, on the host's r²SCAN lattice, with the supercell fixed and all atoms free. Forms were relaxed from many starts and joined by climbing-image elastic bands, in r²SCAN at 420 eV, in 108 sites with 2×2×2 k-points. In all it took 7 relaxations and 8 bands in r²SCAN. r²SCAN's barrier is from single points on the deciding structures, at 520 eV with 4×4×4 k-points. It has no spin polarisation. There is no zero-point, thermal, spin–orbit or added dispersion term.", "known_errors": "r²SCAN missed 10 measured activation energies of solutes in Cu and Al by 0.23 eV on average (at worst 0.56 too low). No other host was checked. The search can miss a lower form or path. A second one, with other random starts and twice the effort, moved 3 of 97 barriers by over 0.1 eV. VASP, on the same structures, came within 0.02 eV of 18 r²SCAN barriers of closed-shell defects in hosts with a gap, on average, and 0.11 at worst.", "migration_barrier_eV": {"r2SCAN": 0.72}, "r2SCAN_barrier_is_for_travel": "in all three dimensions", "highest_hop_in_which_the_guest_moves": {"top_over_the_lowest_form_eV": {"r2SCAN": 0.72}, "top_over_its_own_lower_end_in_r2SCAN_as_relaxed_eV": 0.65}, "diffusion_by_thermal_vacancies": {"about": "The activation energy is the formation energy, less the binding (positive if they attract), plus the migration barrier, all in r²SCAN.", "r2SCAN_vacancy_formation_eV": 0.86, "r2SCAN_binding_of_the_lowest_pair_eV": 0.02, "r2SCAN_activation_energy_eV": 1.56}, "directions": {"about": "These are r²SCAN's as relaxed, and those by extent count from form A. Directions and planes are in the conventional cell, and stand for their equivalents, which together may span more dimensions than one path does. All but the lowest had a lighter search, and so are upper bounds.", "r2SCAN_barriers_by_extent_of_travel_eV": {"in all three dimensions": 0.65}}, "path": {"about": "Structures and energies here are r²SCAN's as relaxed, before the final single points, and energies count from form A. A letter stands for all of a form's copies by symmetry, and a hop may be taken either way. Up to five of the lowest forms are listed, with those on the path. Other atoms than those named may lie well off their sites.", "forms": {"A": {"r2SCAN_energy_eV": 0.0, "is": "Au on a site of Ag, with a site of Ag empty 2.9 Å from its own. Nearest to the guest are 11 Ag at 2.86 to 2.93 Å."}, "B": {"r2SCAN_energy_eV": 0.01, "is": "Au on a site of Ag, with a site of Ag empty 4.1 Å from its own. Nearest to the guest are 12 Ag at 2.89 to 2.91 Å."}}, "hops": [{"hop": 1, "between": ["A", "A"], "largest_moves": "Au by 2.9 Å", "r2SCAN_energies_along_it_eV": [0.0, 0.13, 0.41, 0.65, 0.56, 0.41, 0.13, 0.0], "is_the_highest": true}, {"hop": 2, "between": ["A", "A"], "largest_moves": "Ag by 2.8 Å", "r2SCAN_energies_along_it_eV": [0.0, 0.11, 0.35, 0.55, 0.53, 0.35, 0.11, 0.0]}], "a_sequence_of_hops_that_repeats": [1, 2], "at_the_highest_saddle": "Nearest to the guest are 4 Ag at 2.69 Å and 4 Ag at 3.10 Å."}, "r2SCAN_as_relaxed_by_sites_in_the_supercell_eV": {"108": 0.65}, "structures": {"about": "The cells are the host's r²SCAN ones. The atoms are those within 4.5 Å of the guest, in Å from it, as r²SCAN relaxed them. The saddle needn't lie beside the lowest form.", "space_group": "Fm-3m (225)", "conventional_cell_ang": [[4.104, 0.0, 0.0], [0.0, 4.104, 0.0], [0.0, 0.0, 4.104]], "supercell_ang": [[0.0, -12.311, 0.0], [-12.311, 0.0, 0.0], [0.0, 0.0, -12.311]], "lowest_form": ["Au 0.00 0.00 0.00", "Ag -2.04 0.02 2.01", "Ag -0.02 2.04 -2.01", "Ag -2.04 0.02 -2.01", "Ag -0.02 2.04 2.01", "Ag 2.06 2.04 0.00", "Ag -2.04 -2.06 0.00", "Ag 0.01 -2.06 2.05", "Ag 2.06 -0.01 -2.05", "Ag 2.06 -0.01 2.05", "Ag 0.01 -2.06 -2.05", "Ag 2.07 -2.07 0.00", "Ag -4.08 0.01 0.00", "Ag -0.01 4.08 0.00", "Ag 0.01 -0.01 -4.10", "Ag 0.01 -0.01 4.10", "Ag 4.13 -0.01 0.00", "Ag 0.01 -4.13 0.00"], "highest_saddle": ["Au 0.00 0.00 0.00", "Ag -1.06 -1.06 -2.23", "Ag -1.06 -1.06 2.23", "Ag 1.06 1.06 -2.23", "Ag 1.06 1.06 2.23", "Ag -2.95 -0.94 0.00", "Ag -0.94 -2.95 0.00", "Ag 0.94 2.95 0.00", "Ag 2.95 0.94 0.00", "Ag -3.04 1.03 2.06", "Ag -3.04 1.03 -2.06", "Ag 1.03 -3.04 -2.06", "Ag 1.03 -3.04 2.06", "Ag -1.02 3.05 2.06", "Ag -1.02 3.05 -2.06", "Ag 3.05 -1.02 -2.06", "Ag 3.05 -1.03 2.06", "Ag -3.03 3.03 0.00", "Ag 3.03 -3.03 0.00", "Ag -1.04 1.05 -4.16", "Ag -1.04 1.05 4.16", "Ag 1.05 -1.04 4.16", "Ag 1.05 -1.04 -4.16"]}, "warnings_in_any_run_including_those_set_aside": {"cutoff_below_recommended": "The cutoff of 420 eV is below the recommended 500 eV."}, "run_times": ["a stretch of the search, which is many r²SCAN relaxations and elastic bands, in our DFT code (107 atoms): 4,683 s on 32 vCPUs (AMD EPYC).", "r²SCAN single point, at the higher cutoff and on the finer mesh, in our DFT code, 3 runs (107 atoms): 390 to 530 s each on 16 vCPUs (AMD EPYC).", "r²SCAN relaxation and single point of a cell without the pair, in our DFT code, 3 runs (107 to 108 atoms): 594 to 644 s each on 16 vCPUs (AMD EPYC)."]}